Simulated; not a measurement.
{"formula": "AlCr2Te4", "space_group": "Fd-3m", "property": "orbital make-up of the electronic states", "method": {"name": "r²SCAN+rVV10, with Löwdin's projections of the states", "program": "our DFT code", "known_error": "In our tests on 61 crystals, our DFT code and VASP agreed within 0.05 eV on a centre and 1 point on a share nine times in ten, but another choice of orbitals often changes a share by 10 to 60% of itself, and typically moves a centre by 0.1 eV, or by 0.3 for an early metal's d and 0.7 for a metal's p."}, "notes": ["Our DFT code projects the states on free atoms' orbitals, made orthogonal by Löwdin's method, and our own script averages over energy, so counts and shares are approximate.", "A shell's centre is the mean energy of the middle 80% of its filled states, over all its element's atoms, and its marks are the means around their 10% and 90% points. Its count includes its share of the bonds, so a formally empty shell has one too.", "Energies are from the Fermi level, and states are counted down to −17 eV. A shell may have gaps between its marks, so its centre is a mean and needn't be a level. Weight in a distant band can pull a mark far out, and the centre too.", "Densities of states are of both spins, and are converged to about 5%, except beside narrow peaks and in dips. Those at the Fermi level are averaged over about 0.1 eV, so beside a steep edge they take in its tail.", "The rest of the states lies in shells that aren't named, such as most elements' outer s, or in no orbital, as between the atoms. Most metals' empty p shells aren't projected on, so their neighbours' counts and shares take in part of that weight.", "These states are calculated without spin–orbit coupling, which would split Te 5p.", "The remaining notes are on the crystal's structure and ground state.", "r²SCAN+rVV10 can give a metal moments that are too large, or that the real one lacks, and can choose the wrong order."], "values": {"filled_shells": {"Al 3p": {"electrons_per_atom": 1.8, "centre_eV": null, "lower_mark_eV": null, "upper_mark_eV": -2.0}, "Cr 3d": {"electrons_per_atom": 4.8, "centre_eV": -2.58, "lower_mark_eV": -4.4, "upper_mark_eV": -1.4}, "Te 5s": {"electrons_per_atom": 1.7, "centre_eV": -11.95, "lower_mark_eV": -12.7, "upper_mark_eV": -9.2}, "Te 5p": {"electrons_per_atom": 4.5, "centre_eV": -3.49, "lower_mark_eV": -5.7, "upper_mark_eV": -1.7}}, "states_at_the_fermi_level_per_eV_per_atom": 0.34, "mean_states_per_eV_per_atom_in_ranges_from_the_fermi_level": {"−1.5 to 0 eV": 0.24, "−0.3 to 0 eV": 0.28, "0 to 0.3 eV": 0.38, "0 to 1.5 eV": 0.41}, "shares_at_the_fermi_level_percent": {"Cr 3d": 50, "Te 5p": 29, "Te 5s": 7, "Al 3p": 6, "the rest": 8}, "states_at_the_fermi_level_per_eV_per_atom_of_its_element": {"Al 3p": 0.14, "Cr 3d": 0.58, "Te 5s": 0.044, "Te 5p": 0.17}}, "structure": {"origin_choice": 2, "cell": {"a": 11.471}, "sites": [["Al", "8a", 0.125, 0.125, 0.125], ["Cr", "16d", 0.5, 0.5, 0.5], ["Te", "32e", 0.2584, 0.2584, 0.2584]], "relaxed_in": "r²SCAN+rVV10", "starting_structure": "a calculated one from the Alexandria database"}, "ground_state": {"method": "r²SCAN+rVV10", "program": "our DFT code", "energy_above_hull_meV_per_atom": 31, "magnetic_order": "ferromagnetic"}, "notes_on_the_results": {"notes": ["Part of Al 3p lies far down, among the s bands, which pull its lower mark down to −12.1 eV, and can pull its centre too, which comes out at −5.85 eV, so neither is given as a value.", "Within 1.5 eV of the Fermi level the density of states, per eV and atom and averaged over about 0.1 eV, is highest (0.60) at +1.05 eV. Within 1.5 eV of the Fermi level it is lowest (0.012) at −0.60 eV."]}, "run_times": {"this_property": ["Our DFT code, r²SCAN+rVV10 single point with density of states (14 atoms, 6×6×6 k-mesh, 10×10×10 k-mesh for the density of states, spin-polarised): 46 s on 16 vCPUs (AMD EPYC)."]}}